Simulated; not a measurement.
{"material": "amorphous P₀.₈Y₀.₂O₂.₃ on 3C-SiC", "family": "amorphous insulators on silicon, germanium and other cubic channels", "design": {"channel": "3C-SiC", "host": "P", "guest": "Y", "share": 0.2, "nitrogen": 0}, "what": "one periodic stack of amorphous P₀.₈Y₀.₂O₂.₃ and 3C-SiC(001), with two interfaces", "formula": "Y5C60O80P21Si70", "method": "A stack is periodic, with two abrupt interfaces on 3C-SiC(001), and has no native oxide, interlayer, hydrogen or fixed charge. Both of the channel's faces end in Si. The insulator has just enough extra anions to take the electrons of the faces' cut bonds. The insulator was melted and quenched between the faces by the learned potential PET-MAD, with every mass set to 25 u, under restraints that keep the channel whole, its back bonds free of anions, the anions apart and the film unpolarised. Then r²SCAN relaxed it for up to about eight steps at one k-point, with the channel's inner planes held, and lined up the two sides by the potentials at their atoms. The insulator's edges are medians over 6 cells of the glass alone, which PET-MAD quenched and r²SCAN relaxed. They are from PBE0 with 1/ε∞ of exact exchange, in one snapshot of PET-MAD's zero-point and 300 K vibrations. The channel's edges are HSE06's at r²SCAN's lattice, with the valence edge raised as spin–orbit coupling raises r²SCAN's. The code is our DFT code, but for the channel's lattice and spin–orbit shift and the glass's ε∞, which are VASP's.", "check_against_measurements": {"summary": "This method failed its check, against internal photoemission from one group on 12 channels and photoemission from seven groups on silicon. Between channels, a change in the insulator's conduction edge over the channel's valence edge was 0.68 eV off (root mean square), where 0.5 was allowed and predicting no change gives 0.70. A change of insulator was 0.69 eV off for electrons, against 0.64, and 0.87 for holes, against 0.92. Without silica, both were about twice as far off as predicting no change. Against internal photoemission, the conduction edges of insulators other than silica lay 0.5 eV too low on silicon, on average, and 0.5 eV too high on germanium. Barriers for holes were 0.7 eV too high on average, and Al₂O₃'s and HfO₂'s on silicon 0.9 to 2.3 eV too high. Nine of the alloy channels weren't compared, SiGe among them. The channel's gap, which the barrier for electrons subtracts, is unchecked, as are the density, the permittivity and the bonds.", "properties": {}}, "caveats": ["The potential feels no long-range field, and it sets where the ions near the interface end up, and so the interface's dipole. Melting eight pairs again in r²SCAN moved their mean barriers by up to 0.7 eV, and the standard errors leave that out.", "A stack has a gap if r²SCAN gives it over 0.3 eV at its one k-point. The others are averaged in, and the mean is unsound if they are the majority.", "By our own rule, a cell is partly crystallised if its cations' strongest Bragg peak is over half a perfect crystal's. Glassy ones have 0.15 to 0.4 of it, and some lie between.", "The hybrid's gaps of these glasses can miss those of real films by about 2 eV either way. Silica's is 9.9 eV against a measured 8.9 (Afanas'ev and Stesmans, 2000)."], "this_stack": {"electron_barrier_ev": 2.885, "hole_barrier_ev": 4.168, "r2scan_gap_at_one_k_point_ev": 2.431}, "mean_of_all_stacks": {"electron_barrier_ev": 3.968, "hole_barrier_ev": 3.085, "percent_with_a_gap": 80.0}, "partly_crystallised": false, "strongest_bragg_peak_of_the_cations": 0.268, "mean_atom_of_the_channel_faces": {"bonds_to_insulator_anions": 2.1, "bonds_to_insulator_cations": 0.0, "bonds_along_the_face": 0.0, "share_with_under_four_bonds": 0.0}, "largest_force_left_ev_angstrom": 0.068, "quench_ps": 13.8, "structure_from_learned_potential": {"lattice_angstrom": [[8.708, 4.354, 0.0], [-4.354, 8.708, 0.0], [0.0, 0.0, 36.599]], "sites_fractional": [["Si", 0.0016, 0.0028, 0.3513], ["Si", 0.2887, 0.0953, 0.3543], ["Si", 0.2152, 0.4027, 0.3537], ["Si", 0.4919, 0.5351, 0.3641], ["Si", 0.3669, 0.7888, 0.3713], ["Si", 0.7207, 0.9076, 0.3591], ["Si", 0.5671, 0.1914, 0.3584], ["Si", 0.9315, 0.3194, 0.3568], ["Si", 0.7967, 0.6013, 0.3538], ["Si", 0.0801, 0.6919, 0.3523], ["C", 0.2497, 0.2481, 0.3253], ["C", 0.3453, 0.942, 0.3298], ["C", 0.4429, 0.6577, 0.328], ["C", 0.5498, 0.3522, 0.3307], ["C", 0.6486, 0.0511, 0.3296], ["C", 0.7488, 0.7557, 0.3271], ["C", 0.8541, 0.4503, 0.3264], ["C", 0.9489, 0.1592, 0.3274], ["C", 0.0456, 0.8489, 0.3244], ["C", 0.1508, 0.5492, 0.3252], ["Si", 0.101, 0.2021, 0.2962], ["Si", 0.2021, 0.8968, 0.2973], ["Si", 0.3032, 0.603, 0.2973], ["Si", 0.4043, 0.3014, 0.2979], ["Si", 0.4972, 0.9946, 0.2992], ["Si", 0.5936, 0.7031, 0.2988], ["Si", 0.6971, 0.3978, 0.299], ["Si", 0.7955, 0.1041, 0.298], ["Si", 0.8955, 0.8, 0.296], ["Si", 0.0011, 0.4996, 0.296], ["C", 0.15, 0.05, 0.2677], ["C", 0.45, 0.15, 0.2677], ["C", 0.35, 0.45, 0.2677], ["C", 0.65, 0.55, 0.2677], ["C", 0.55, 0.85, 0.2677], ["C", 0.85, 0.95, 0.2677], ["C", 0.75, 0.25, 0.2677], ["C", 0.05, 0.35, 0.2677], ["C", 0.95, 0.65, 0.2677], ["C", 0.25, 0.75, 0.2677], ["Si", 0.0, 0.0, 0.2379], ["Si", 0.3, 0.1, 0.2379], ["Si", 0.2, 0.4, 0.2379], ["Si", 0.5, 0.5, 0.2379], ["Si", 0.4, 0.8, 0.2379], ["Si", 0.7, 0.9, 0.2379], ["Si", 0.6, 0.2, 0.2379], ["Si", 0.9, 0.3, 0.2379], ["Si", 0.8, 0.6, 0.2379], ["Si", 0.1, 0.7, 0.2379], ["C", 0.25, 0.25, 0.2082], ["C", 0.35, 0.95, 0.2082], ["C", 0.45, 0.65, 0.2082], ["C", 0.55, 0.35, 0.2082], ["C", 0.65, 0.05, 0.2082], ["C", 0.75, 0.75, 0.2082], ["C", 0.85, 0.45, 0.2082], ["C", 0.95, 0.15, 0.2082], ["C", 0.05, 0.85, 0.2082], ["C", 0.15, 0.55, 0.2082], ["Si", 0.1, 0.2, 0.1784], ["Si", 0.2, 0.9, 0.1784], ["Si", 0.3, 0.6, 0.1784], ["Si", 0.4, 0.3, 0.1784], ["Si", 0.5, 1.0, 0.1784], ["Si", 0.6, 0.7, 0.1784], ["Si", 0.7, 0.4, 0.1784], ["Si", 0.8, 0.1, 0.1784], ["Si", 0.9, 0.8, 0.1784], ["Si", 1.0, 0.5, 0.1784], ["C", 0.15, 0.05, 0.1487], ["C", 0.45, 0.15, 0.1487], ["C", 0.35, 0.45, 0.1487], ["C", 0.65, 0.55, 0.1487], ["C", 0.55, 0.85, 0.1487], ["C", 0.85, 0.95, 0.1487], ["C", 0.75, 0.25, 0.1487], ["C", 0.05, 0.35, 0.1487], ["C", 0.95, 0.65, 0.1487], ["C", 0.25, 0.75, 0.1487], ["Si", 0.0, 0.0, 0.119], ["Si", 0.3, 0.1, 0.119], ["Si", 0.2, 0.4, 0.119], ["Si", 0.5, 0.5, 0.119], ["Si", 0.4, 0.8, 0.119], ["Si", 0.7, 0.9, 0.119], ["Si", 0.6, 0.2, 0.119], ["Si", 0.9, 0.3, 0.119], ["Si", 0.8, 0.6, 0.119], ["Si", 0.1, 0.7, 0.119], ["C", 0.25, 0.25, 0.0892], ["C", 0.35, 0.95, 0.0892], ["C", 0.45, 0.65, 0.0892], ["C", 0.55, 0.35, 0.0892], ["C", 0.65, 0.05, 0.0892], ["C", 0.75, 0.75, 0.0892], ["C", 0.85, 0.45, 0.0892], ["C", 0.95, 0.15, 0.0892], ["C", 0.05, 0.85, 0.0892], ["C", 0.15, 0.55, 0.0892], ["Si", 0.0981, 0.2, 0.0598], ["Si", 0.2016, 0.8996, 0.0598], ["Si", 0.3035, 0.6014, 0.0584], ["Si", 0.4002, 0.3013, 0.0603], ["Si", 0.4983, 0.002, 0.0609], ["Si", 0.5971, 0.7001, 0.058], ["Si", 0.7029, 0.3997, 0.058], ["Si", 0.8019, 0.0976, 0.0609], ["Si", 0.9002, 0.7989, 0.0604], ["Si", 0.9966, 0.4988, 0.0585], ["C", 0.1499, 0.0497, 0.0312], ["C", 0.4487, 0.1509, 0.0318], ["C", 0.3525, 0.4484, 0.0293], ["C", 0.6504, 0.5496, 0.0244], ["C", 0.5461, 0.8569, 0.0306], ["C", 0.8512, 0.9486, 0.0317], ["C", 0.7541, 0.2428, 0.0305], ["C", 0.0441, 0.3469, 0.0278], ["C", 0.949, 0.6525, 0.0298], ["C", 0.2555, 0.7529, 0.0277], ["Si", 0.005, 0.9847, 0.0025], ["Si", 0.2949, 0.1144, 0.0027], ["Si", 0.1983, 0.4019, 0.0008], ["Si", 0.5022, 0.4675, 0.9966], ["Si", 0.3962, 0.8355, 0.9988], ["Si", 0.6975, 0.9106, 0.0032], ["Si", 0.6026, 0.1877, 0.0034], ["Si", 0.9033, 0.2646, 0.9985], ["Si", 0.7999, 0.6325, 0.9975], ["Si", 0.1019, 0.6972, 0.0003], ["O", 0.4318, 0.8909, 0.4967], ["O", 0.4196, 0.3255, 0.6854], ["O", 0.1637, 0.1383, 0.4425], ["Y", 0.5277, 0.8206, 0.4419], ["O", 0.1056, 0.516, 0.5441], ["O", 0.3521, 0.8953, 0.4095], ["O", 0.2966, 0.4281, 0.5828], ["O", 0.341, 0.9785, 0.9798], ["O", 0.798, 0.2194, 0.4572], ["O", 0.5368, 0.6542, 0.9057], ["O", 0.0528, 0.4286, 0.6066], ["P", 0.3594, 0.9253, 0.6531], ["O", 0.7051, 0.6325, 0.4605], ["O", 0.807, 0.1799, 0.5574], ["Y", 0.1234, 0.8564, 0.5861], ["O", 0.608, 0.4864, 0.8569], ["P", 0.3223, 0.4938, 0.4767], ["P", 0.8611, 0.4508, 0.9333], ["O", 0.342, 0.4901, 0.52], ["O", 0.7369, 0.9336, 0.5434], ["O", 0.2238, 0.5923, 0.4628], ["O", 0.7098, 0.469, 0.9171], ["P", 0.8045, 0.0373, 0.5721], ["O", 0.6275, 0.5567, 0.6652], ["O", 0.2582, 0.955, 0.548], ["Y", 0.8783, 0.3068, 0.5112], ["O", 0.699, 0.9174, 0.4743], ["O", 0.2484, 0.5179, 0.6454], ["O", 0.2823, 0.6833, 0.5663], ["P", 0.8769, 0.6621, 0.4724], ["O", 0.5257, 0.1941, 0.6332], ["O", 0.8472, 0.3302, 0.3965], ["P", 0.9881, 0.5262, 0.5765], ["O", 0.2797, 0.6752, 0.9197], ["O", 0.557, 0.3211, 0.9803], ["O", 0.9871, 0.6729, 0.5882], ["O", 0.743, 0.7765, 0.9802], ["O", 0.6017, 0.1449, 0.6972], ["P", 0.5188, 0.5163, 0.8194], ["O", 0.6644, 0.4196, 0.5024], ["P", 0.4164, 0.6538, 0.934], ["O", 0.4508, 0.6664, 0.3967], ["O", 0.7548, 0.3436, 0.6818], ["O", 0.941, 0.6456, 0.3749], ["O", 0.9455, 0.7474, 0.4443], ["O", 0.4927, 0.125, 0.5667], ["P", 0.6671, 0.5833, 0.8869], ["O", 0.6489, 0.183, 0.3997], ["O", 0.3145, 0.3397, 0.4651], ["O", 0.6501, 0.0495, 0.9807], ["O", 0.7741, 0.6816, 0.8788], ["O", 0.8346, 0.3341, 0.9624], ["P", 0.2982, 0.9552, 0.5081], ["O", 0.2234, 0.2563, 0.6307], ["O", 0.1973, 0.7419, 0.3808], ["P", 0.2067, 0.4001, 0.621], ["O", 0.078, 0.3571, 0.3765], ["O", 0.7565, 0.5431, 0.7252], ["O", 0.4663, 0.9496, 0.6204], ["O", 0.9207, 0.5202, 0.4814], ["P", 0.6369, 0.4859, 0.7506], ["P", 0.8055, 0.9174, 0.5033], ["P", 0.5389, 0.0791, 0.6021], ["O", 0.4654, 0.7627, 0.9634], ["O", 0.6502, 0.3233, 0.7445], ["O", 0.9732, 0.4292, 0.9082], ["O", 0.3759, 0.0629, 0.6771], ["O", 0.2178, 0.9195, 0.6374], ["O", 0.15, 0.5486, 0.9815], ["P", 0.6291, 0.4917, 0.4685], ["O", 0.8923, 0.5603, 0.6654], ["P", 0.2083, 0.2112, 0.476], ["O", 0.4024, 0.8022, 0.6744], ["P", 0.7269, 0.2376, 0.7137], ["O", 0.662, 0.5506, 0.3763], ["O", 0.1813, 0.8974, 0.4852], ["P", 0.4742, 0.1916, 0.6742], ["O", 0.8735, 0.5754, 0.9605], ["O", 0.8383, 0.1503, 0.725], ["O", 0.4536, 0.3877, 0.8082], ["O", 0.2484, 0.2562, 0.9805], ["P", 0.2598, 0.5403, 0.5544], ["P", 0.7647, 0.5125, 0.6813], ["O", 0.6678, 0.521, 0.7897], ["O", 0.9353, 0.98, 0.587], ["Y", 0.1348, 0.9006, 0.429], ["O", 0.4394, 0.5207, 0.9577], ["O", 0.874, 0.9577, 0.3776], ["O", 0.4756, 0.5442, 0.4659], ["O", 0.1009, 0.2754, 0.4999], ["O", 0.467, 0.6566, 0.8191], ["O", 0.3488, 0.4453, 0.378], ["O", 0.3117, 0.1201, 0.4984], ["O", 0.0507, 0.8431, 0.9803], ["O", 0.5012, 0.5359, 0.7365], ["Y", 0.4196, 0.5704, 0.683], ["O", 0.6276, 0.878, 0.3933], ["O", 0.64, 0.4001, 0.4336], ["O", 0.9594, 0.1214, 0.9797], ["O", 0.8674, 0.4595, 0.5597], ["O", 0.8547, 0.7556, 0.5077], ["O", 0.1404, 0.0448, 0.3758], ["P", 0.7402, 0.2742, 0.4229], ["O", 0.9217, 0.0152, 0.5012], ["O", 0.4199, 0.1496, 0.3776], ["O", 0.6943, 0.031, 0.6047]]}, "structure_after_r2scan": {"lattice_angstrom": [[8.708, 4.354, 0.0], [-4.354, 8.708, 0.0], [0.0, 0.0, 36.599]], "sites_fractional": [["Si", 0.0033, 0.0025, 0.3514], ["Si", 0.2908, 0.0951, 0.3537], ["Si", 0.2149, 0.402, 0.3535], ["Si", 0.4947, 0.5275, 0.3633], ["Si", 0.3725, 0.7821, 0.3697], ["Si", 0.7228, 0.9054, 0.3585], ["Si", 0.5695, 0.1883, 0.3581], ["Si", 0.9331, 0.3175, 0.3557], ["Si", 0.7986, 0.5997, 0.3537], ["Si", 0.0822, 0.6914, 0.3522], ["C", 0.25, 0.2478, 0.3252], ["C", 0.3464, 0.9407, 0.3297], ["C", 0.4443, 0.657, 0.3284], ["C", 0.5516, 0.351, 0.3312], ["C", 0.6501, 0.0496, 0.3295], ["C", 0.7502, 0.754, 0.327], ["C", 0.8549, 0.4494, 0.3262], ["C", 0.9507, 0.1577, 0.3271], ["C", 0.0472, 0.8487, 0.3247], ["C", 0.1517, 0.549, 0.3251], ["Si", 0.1017, 0.202, 0.296], ["Si", 0.2027, 0.8969, 0.2973], ["Si", 0.3035, 0.6029, 0.2973], ["Si", 0.4044, 0.3006, 0.2979], ["Si", 0.4976, 0.9945, 0.299], ["Si", 0.5948, 0.7027, 0.2987], ["Si", 0.6982, 0.3974, 0.2988], ["Si", 0.7967, 0.1032, 0.2978], ["Si", 0.8968, 0.7999, 0.2961], ["Si", 0.0019, 0.4997, 0.2959], ["C", 0.15, 0.05, 0.2677], ["C", 0.45, 0.15, 0.2677], ["C", 0.35, 0.45, 0.2677], ["C", 0.65, 0.55, 0.2677], ["C", 0.55, 0.85, 0.2677], ["C", 0.85, 0.95, 0.2677], ["C", 0.75, 0.25, 0.2677], ["C", 0.05, 0.35, 0.2677], ["C", 0.95, 0.65, 0.2677], ["C", 0.25, 0.75, 0.2677], ["Si", 0.0, 0.0, 0.2379], ["Si", 0.3, 0.1, 0.2379], ["Si", 0.2, 0.4, 0.2379], ["Si", 0.5, 0.5, 0.2379], ["Si", 0.4, 0.8, 0.2379], ["Si", 0.7, 0.9, 0.2379], ["Si", 0.6, 0.2, 0.2379], ["Si", 0.9, 0.3, 0.2379], ["Si", 0.8, 0.6, 0.2379], ["Si", 0.1, 0.7, 0.2379], ["C", 0.25, 0.25, 0.2082], ["C", 0.35, 0.95, 0.2082], ["C", 0.45, 0.65, 0.2082], ["C", 0.55, 0.35, 0.2082], ["C", 0.65, 0.05, 0.2082], ["C", 0.75, 0.75, 0.2082], ["C", 0.85, 0.45, 0.2082], ["C", 0.95, 0.15, 0.2082], ["C", 0.05, 0.85, 0.2082], ["C", 0.15, 0.55, 0.2082], ["Si", 0.1, 0.2, 0.1784], ["Si", 0.2, 0.9, 0.1784], ["Si", 0.3, 0.6, 0.1784], ["Si", 0.4, 0.3, 0.1784], ["Si", 0.5, 1.0, 0.1784], ["Si", 0.6, 0.7, 0.1784], ["Si", 0.7, 0.4, 0.1784], ["Si", 0.8, 0.1, 0.1784], ["Si", 0.9, 0.8, 0.1784], ["Si", 1.0, 0.5, 0.1784], ["C", 0.15, 0.05, 0.1487], ["C", 0.45, 0.15, 0.1487], ["C", 0.35, 0.45, 0.1487], ["C", 0.65, 0.55, 0.1487], ["C", 0.55, 0.85, 0.1487], ["C", 0.85, 0.95, 0.1487], ["C", 0.75, 0.25, 0.1487], ["C", 0.05, 0.35, 0.1487], ["C", 0.95, 0.65, 0.1487], ["C", 0.25, 0.75, 0.1487], ["Si", 0.0, 0.0, 0.119], ["Si", 0.3, 0.1, 0.119], ["Si", 0.2, 0.4, 0.119], ["Si", 0.5, 0.5, 0.119], ["Si", 0.4, 0.8, 0.119], ["Si", 0.7, 0.9, 0.119], ["Si", 0.6, 0.2, 0.119], ["Si", 0.9, 0.3, 0.119], ["Si", 0.8, 0.6, 0.119], ["Si", 0.1, 0.7, 0.119], ["C", 0.25, 0.25, 0.0892], ["C", 0.35, 0.95, 0.0892], ["C", 0.45, 0.65, 0.0892], ["C", 0.55, 0.35, 0.0892], ["C", 0.65, 0.05, 0.0892], ["C", 0.75, 0.75, 0.0892], ["C", 0.85, 0.45, 0.0892], ["C", 0.95, 0.15, 0.0892], ["C", 0.05, 0.85, 0.0892], ["C", 0.15, 0.55, 0.0892], ["Si", 0.0983, 0.2002, 0.0598], ["Si", 0.2017, 0.9003, 0.0597], ["Si", 0.3035, 0.6014, 0.0584], ["Si", 0.4004, 0.3014, 0.0602], ["Si", 0.4978, 0.0017, 0.0606], ["Si", 0.5972, 0.7002, 0.0579], ["Si", 0.7031, 0.3993, 0.0581], ["Si", 0.8021, 0.0976, 0.0607], ["Si", 0.8998, 0.7988, 0.0602], ["Si", 0.9968, 0.4989, 0.0585], ["C", 0.1498, 0.0504, 0.0314], ["C", 0.449, 0.1514, 0.0317], ["C", 0.353, 0.449, 0.0292], ["C", 0.6511, 0.5496, 0.0248], ["C", 0.5447, 0.8559, 0.03], ["C", 0.851, 0.9483, 0.0316], ["C", 0.7549, 0.2431, 0.0305], ["C", 0.045, 0.3476, 0.028], ["C", 0.9482, 0.6516, 0.0295], ["C", 0.2551, 0.7533, 0.028], ["Si", 0.0052, 0.9853, 0.0028], ["Si", 0.2946, 0.1157, 0.0029], ["Si", 0.199, 0.4029, 0.0008], ["Si", 0.5045, 0.4678, 0.9975], ["Si", 0.3935, 0.836, 0.9985], ["Si", 0.6969, 0.911, 0.0032], ["Si", 0.6032, 0.1881, 0.0034], ["Si", 0.9052, 0.2643, 0.9991], ["Si", 0.7984, 0.632, 0.9975], ["Si", 0.1016, 0.698, 0.001], ["O", 0.4428, 0.8601, 0.4961], ["O", 0.4442, 0.2705, 0.6907], ["O", 0.2005, 0.1294, 0.4451], ["Y", 0.5368, 0.8021, 0.4399], ["O", 0.1508, 0.4876, 0.5484], ["O", 0.362, 0.8876, 0.4092], ["O", 0.3305, 0.3822, 0.5878], ["O", 0.3393, 0.9803, 0.9801], ["O", 0.8129, 0.202, 0.4554], ["O", 0.5884, 0.6608, 0.9145], ["O", 0.0826, 0.3828, 0.6078], ["P", 0.3992, 0.8718, 0.6591], ["O", 0.7359, 0.6114, 0.4617], ["O", 0.8381, 0.1505, 0.5607], ["Y", 0.1556, 0.817, 0.5905], ["O", 0.5701, 0.4847, 0.8643], ["P", 0.3566, 0.4733, 0.4847], ["P", 0.8755, 0.4489, 0.9336], ["O", 0.3914, 0.4725, 0.5278], ["O", 0.7623, 0.9086, 0.5444], ["O", 0.2492, 0.5662, 0.4734], ["O", 0.7337, 0.4511, 0.9117], ["P", 0.8369, 0.0052, 0.5734], ["O", 0.6469, 0.4995, 0.674], ["O", 0.2737, 0.9067, 0.5485], ["Y", 0.9006, 0.2698, 0.5106], ["O", 0.7112, 0.8891, 0.4759], ["O", 0.2699, 0.4588, 0.6506], ["O", 0.3229, 0.6428, 0.5787], ["P", 0.9076, 0.6414, 0.4732], ["O", 0.5757, 0.1371, 0.6435], ["O", 0.8495, 0.3213, 0.3955], ["P", 0.0251, 0.4873, 0.5782], ["O", 0.3255, 0.6486, 0.9062], ["O", 0.5589, 0.3222, 0.9806], ["O", 0.0201, 0.631, 0.5926], ["O", 0.7403, 0.7761, 0.9805], ["O", 0.6262, 0.098, 0.7099], ["P", 0.4972, 0.5194, 0.8255], ["O", 0.6955, 0.3979, 0.5038], ["P", 0.4382, 0.6501, 0.9318], ["O", 0.4531, 0.6584, 0.3967], ["O", 0.7785, 0.295, 0.6954], ["O", 0.9427, 0.6455, 0.3746], ["O", 0.9734, 0.7253, 0.4445], ["O", 0.5117, 0.0757, 0.5776], ["P", 0.6769, 0.5729, 0.8863], ["O", 0.6503, 0.174, 0.4001], ["O", 0.3525, 0.3177, 0.4741], ["O", 0.6501, 0.0497, 0.9808], ["O", 0.779, 0.6535, 0.8675], ["O", 0.8421, 0.3356, 0.9625], ["P", 0.311, 0.924, 0.5085], ["O", 0.2456, 0.2013, 0.6321], ["O", 0.2016, 0.7394, 0.3807], ["P", 0.2324, 0.3469, 0.6241], ["O", 0.0778, 0.3564, 0.376], ["O", 0.7663, 0.501, 0.7356], ["O", 0.5204, 0.8942, 0.6301], ["O", 0.9511, 0.5014, 0.484], ["P", 0.643, 0.4465, 0.7605], ["P", 0.8231, 0.8967, 0.5032], ["P", 0.5777, 0.0291, 0.6106], ["O", 0.4467, 0.7689, 0.9603], ["O", 0.6621, 0.2824, 0.7565], ["O", 0.0, 0.4338, 0.9126], ["O", 0.4127, 0.0076, 0.684], ["O", 0.2641, 0.8757, 0.64], ["O", 0.1516, 0.551, 0.9814], ["P", 0.6573, 0.4747, 0.4707], ["O", 0.9111, 0.5115, 0.6773], ["P", 0.2385, 0.1915, 0.4806], ["O", 0.4303, 0.7459, 0.6804], ["P", 0.7465, 0.1939, 0.7281], ["O", 0.665, 0.5472, 0.3766], ["O", 0.1911, 0.8824, 0.4847], ["P", 0.5086, 0.1379, 0.683], ["O", 0.8641, 0.5786, 0.9588], ["O", 0.8566, 0.1095, 0.7415], ["O", 0.4177, 0.4001, 0.8139], ["O", 0.2483, 0.257, 0.9808], ["P", 0.302, 0.5061, 0.5621], ["P", 0.7824, 0.4635, 0.6925], ["O", 0.6639, 0.4893, 0.799], ["O", 0.9693, 0.943, 0.5858], ["Y", 0.1504, 0.8974, 0.4275], ["O", 0.4478, 0.5248, 0.9584], ["O", 0.8746, 0.9577, 0.3773], ["O", 0.5038, 0.5299, 0.471], ["O", 0.1261, 0.253, 0.5035], ["O", 0.4753, 0.6658, 0.8201], ["O", 0.3494, 0.4416, 0.3773], ["O", 0.3304, 0.0921, 0.504], ["O", 0.0519, 0.8437, 0.9808], ["O", 0.5102, 0.4868, 0.7427], ["Y", 0.4353, 0.5137, 0.6891], ["O", 0.6333, 0.8724, 0.3932], ["O", 0.6536, 0.3868, 0.4353], ["O", 0.96, 0.1213, 0.9801], ["O", 0.9078, 0.4247, 0.559], ["O", 0.8852, 0.7408, 0.5077], ["O", 0.1429, 0.0447, 0.3763], ["P", 0.7486, 0.2604, 0.4221], ["O", 0.9292, 0.006, 0.4998], ["O", 0.4223, 0.1468, 0.3772], ["O", 0.7348, 0.9906, 0.6079]]}, "definitions": "The barrier for holes is the channel's valence edge less the insulator's, and that for electrons is the insulator's conduction edge less the channel's. By our own rule, the glass's valence edge passes over one filled level for every 20 anions, which in oxides usually puts it 0.2 to 0.7 eV under the highest, and with nitrogen can put it further. Its conduction edge passes over up to as many empty levels that are spread over fewer than ten atoms.", "run_times": ["r²SCAN and HSE06 on the channel's crystal in our DFT code (8 atoms): 9 s on 16 vCPUs (AMD EPYC).", "melt, quench and vibrations of the glass with PET-MAD, 6 runs (112 atoms): 2,803 to 3,543 s each on 4 vCPUs (AMD EPYC).", "r²SCAN relaxation of the glass in our DFT code, 6 runs (112 atoms): 217 to 678 s each on 16 vCPUs (AMD EPYC).", "levels of the glass in our DFT code, once with HSE06 and twice with dielectric-dependent PBE0, 6 runs (112 atoms): 293 to 518 s each on 16 vCPUs (AMD EPYC, Intel Xeon).", "melt and quench of the insulator on the channel with PET-MAD, 10 runs (236 atoms): 594 to 3,563 s each on 16 vCPUs (AMD EPYC, Intel Xeon).", "r²SCAN relaxation of the stack in our DFT code, 10 runs (236 atoms): 132 to 321 s each on 16 vCPUs (AMD EPYC)."]}